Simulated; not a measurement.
{"formula": "RbNa2Ag3As2", "space_group": "R-3m", "property": "refractive index and optical absorption", "method": {"name": "r²SCAN+rVV10 by independent particles, moved to HSE06's gap, without excitons, local fields, phonons or spin–orbit coupling", "program": "dft", "known_error": "In our tests on 54 crystals with direct gaps over 1.2 eV, it missed the refractive index measured below the gap by 3% on average, while Abbe numbers were about a quarter too high, and absorption near the edge was often only half the measured."}, "notes": ["The onsets share the error of HSE06's gap. In our tests on 80 compounds of Cu or Ag, HSE06 missed the measured gap by 0.35 eV on average, and was usually too narrow.", "Coordinates of k are in the reciprocal axes of the conventional cell."], "caution": "Some of these results are doubtful; see the notes after them.", "structure": {"cell": {"a": 5.697, "c": 20.747}, "sites": [["Rb", "3a", 0, 0, 0], ["Na", "6c", 0, 0, 0.4099], ["Ag", "9d", 0.5, 0, 0.5], ["As", "6c", 0, 0, 0.2609]], "relaxed_in": "r²SCAN+rVV10", "starting_structure": "a calculated one, made by putting other elements into a structure from the Materials Project or the Crystallography Open Database and relaxing it with the learned potential PET-OMat"}, "values": {"refractive_index_at_long_wavelengths": 3.18, "electronic_permittivity": 10.1, "refractive_index_at_589_nm": 3.7, "refractive_index_at_589_nm_by_polarisation": {"across c": 3.69, "along c": 3.86}, "birefringence_at_long_wavelengths": 0.254, "birefringence_at_589_nm": 0.169, "abbe_number": null, "onset_of_direct_absorption_at_1_per_μm_eV": 1.05, "onset_above_band_gap_eV": 0.02, "onset_of_direct_absorption_at_10_per_μm_eV": 1.83, "direct_absorption_at_589_nm_per_μm": 18, "efficiency_of_an_ideal_solar_cell_0.5_μm_thick_by_direct_absorption_percent": 30.9}, "ground_state": {"method": "r²SCAN+rVV10", "program": "dft", "energy_above_hull_meV_per_atom": 0, "magnetic_order": "none"}, "notes_on_the_results": {"notes": ["Every transition is moved up by 0.27 eV, which makes the least direct gap 1.03 eV, as in HSE06. That is also its band gap.", "The transition across r²SCAN+rVV10's least direct gap, at the zone-boundary point k = (0, 0, 1.5), is allowed: its Kane energy 2|p|²/m is 3.99 eV, as a mean over polarisations (6.0 across c and 0.00 along c). That is summed over the 2 transitions within about 0.03 eV of the lowest.", "Some polarisation reaches 1 per μm at 1.04 eV, and at 2.14 eV all of them do, a spread of 1.10 eV. By axis, it is first reached at 1.04 eV across c and 2.14 eV along c.", "Up to 8 eV, the mean ε₂, smoothed by 0.1 eV, has peaks of 17 at 2.6 eV and 14 at 3.6 eV.", "Light of 589 nm lies above the direct gap, so the index there is the real part of a complex one, which we haven't tested and which can change fast with the wavelength. The mean index rises by 0.4802 from 656 to 486 nm, for an Abbe number of 5.6, which doesn't count, since the crystal absorbs at or near those wavelengths.", "Sunlight (AM1.5G) offers 46.4 mA/cm² above the band gap of 1.03 eV, of which a film 500 nm thick on a mirror, with no reflection at its front, absorbs 45.2. With only the radiative loss of a perfect absorber with that gap, a film's efficiency would be 30.9%.", "Spin–orbit coupling, which is left out, narrows the band gap by 0.08 eV, and may move the onsets by as much.", "The remaining notes are on the crystal's structure and ground state.", "At its size, the gap in r²SCAN+rVV10 is typically 20 to 40% too narrow, by our tests, and can be under half the real one."]}, "run_times": {"this_property": ["HSE06 single point with band energies (8 atoms, 108 k-points, bands at 2 k-points): 57 s on 16 vCPUs (Intel Xeon).", "r²SCAN+rVV10 single point with independent-particle optics (8 atoms, 196 k-points, 94 bands, k·p interpolation between the k-points): 58 s on 4 vCPUs (Intel Xeon).", "r²SCAN+rVV10 single point with independent-particle optics (8 atoms, 196 k-points, 1 k-point for the optics, 13 empty bands): 29 s on 4 vCPUs (Intel Xeon).", "Together these used 21 vCPU-minutes."]}}